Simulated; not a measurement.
{"formula": "Mg8Sn3Ge", "space_group": "Pm-3m", "property": "band gap", "method": {"name": "HSE06, without phonons or spin–orbit coupling, but for the values that name the coupling", "program": "dft", "known_error": "In our tests on 27 semiconductors to which it gave under 1 eV, HSE06 missed the measured gap by 0.2 eV on average."}, "notes": ["The change that spin–orbit coupling makes to the gap is from HSE06 made self-consistent with it.", "The gap with the coupling is the one to compare with measurement.", "In our tests on 16 gaps under 4 eV, HSE06 with the coupling was 0.2 eV narrower than measured on average, and it can be 1 eV narrower in an ionic crystal.", "The remaining notes are on the crystal's structure and ground state.", "The ground state's two gaps alone don't show whether spin–orbit coupling has inverted the bands."], "caution": "Some of these results are doubtful; see the notes after them.", "structure": {"cell": {"a": 6.665}, "sites": [["Mg", "8g", 0.2449, 0.2449, 0.2449], ["Sn", "3c", 0, 0.5, 0.5], ["Ge", "1a", 0, 0, 0]], "relaxed_in": "r²SCAN", "starting_structure": "a calculated one from the Alexandria database"}, "values": {"band_gap_eV": 0.37, "gap_type": "direct", "valence_top_at": "Γ", "conduction_bottom_at": "Γ", "least_direct_gap_eV": 0.37, "band_gap_with_spin_orbit_eV": 0.22, "least_direct_gap_with_spin_orbit_eV": 0.22}, "ground_state": {"method": "r²SCAN", "program": "dft", "energy_above_hull_meV_per_atom": 12, "band_gap_eV": 0.36, "band_gap_with_spin_orbit_eV": 0.22, "magnetic_order": "none"}, "notes_on_the_results": {"notes": ["In so narrow a gap the coupling may have inverted the bands, which this calculation doesn't check."]}, "run_times": {"this_property": ["HSE06 single point (12 atoms, 54 k-points): 11 s on 16 vCPUs (AMD EPYC).", "HSE06+SOC single point (12 atoms, 54 k-points): 77 s on 16 vCPUs (AMD EPYC).", "HSE06+SOC single point with band energies, 2 runs (12 atoms, 54 k-points, bands at 2 k-points): 70 to 77 s each on 32 vCPUs (AMD EPYC).", "Together these used 1.7 vCPU-hours."]}}